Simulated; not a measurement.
{"formula": "Nd2ONBr", "space_group": "P3m1", "property": "band gap", "method": {"name": "HSE06, without phonons or spin–orbit coupling", "program": "our DFT code", "known_error": "In our tests on six semiconductors with 4f electrons in the core, HSE06's gap was narrower than the measured one, mostly an edge of absorption, by 0.35 eV on average and by up to 0.6."}, "notes": ["HSE06's band edges were sought on its k-mesh, at points where the ground state's bands lie at or near their edges, and where its own levels pointed to a narrower gap. So a place that symmetry doesn't fix is usually taken from those bands, and is only rough.", "Real 4f levels can lie within the gap, and absorb light below it.", "Coordinates of k are in the reciprocal axes of the conventional cell.", "The remaining notes are on the crystal's structure and ground state.", "Nd is calculated as trivalent, with its 4f electrons held in the core, so their moment and levels are left out. Its PAW file is pslibrary's, regenerated with an added f projector that was set by agreement with VASP."], "structure": {"cell": {"a": 4.02, "c": 7.487}, "sites": [["Nd", "1a", 0, 0, 0], ["Nd", "1b", "1/3", "2/3", 0.3718], ["O", "1a", 0, 0, 0.3275], ["N", "1b", "1/3", "2/3", 0.0671], ["Br", "1c", "2/3", "1/3", 0.6791]], "relaxed_in": "r²SCAN", "starting_structure": "a calculated one from the Alexandria database"}, "values": {"band_gap_eV": 3.36, "gap_type": "indirect", "valence_top_at": "near k = (0.27, 0.27, 0.5)", "conduction_bottom_at": "K", "least_direct_gap_eV": 3.46, "least_direct_gap_at": "K"}, "ground_state": {"method": "r²SCAN", "program": "our DFT code", "energy_above_hull_meV_per_atom": 0, "band_gap_eV": 2.67, "magnetic_order_without_4f_moments": "none"}, "run_times": {"this_property": ["Our DFT code, HSE06 single point with band energies (5 atoms, 108 k-points, bands at 3 k-points): 18 s on 16 vCPUs (AMD EPYC)."]}}